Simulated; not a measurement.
{"formula": "Cu4FeSe4", "space_group": "I-42m", "property": "orbital make-up of the electronic states", "method": {"name": "r²SCAN, with Löwdin's projections of the states", "program": "our DFT code", "known_error": "In our tests on 61 crystals, our DFT code and VASP agreed within 0.05 eV on a centre and 1 point on a share nine times in ten, but another choice of orbitals often changes a share by 10 to 60% of itself, and typically moves a centre by 0.1 eV, or by 0.3 for an early metal's d and 0.7 for a metal's p."}, "notes": ["Our DFT code projects the states on free atoms' orbitals, made orthogonal by Löwdin's method, and our own script averages over energy, so counts and shares are approximate.", "A shell's centre is the mean energy of the middle 80% of its filled states, over all its element's atoms, and its marks are the means around their 10% and 90% points. Its count includes its share of the bonds, so a formally empty shell has one too.", "Energies are from the Fermi level, and states are counted down to −12 eV, or −17 for Se 4p. A shell may have gaps between its marks, so its centre is a mean and needn't be a level. Weight in a distant band can pull a mark far out, and the centre too.", "Densities of states are of both spins, and are converged to about 5%, except beside narrow peaks and in dips. Those at the Fermi level are averaged over about 0.1 eV, so beside a steep edge they take in its tail.", "The rest of the states lies in shells that aren't named, such as most elements' outer s, or in no orbital, as between the atoms. Most metals' empty p shells aren't projected on, so their neighbours' counts and shares take in part of that weight.", "These states are calculated without spin–orbit coupling, which would split Se 4p.", "The remaining notes are on the crystal's structure and ground state.", "r²SCAN can give a metal moments that are too large, or that the real one lacks, and can choose the wrong order."], "caution": "The crystal's structure or ground state is in some doubt; see the notes after the results.", "values": {"filled_shells": {"Cu 3d": {"electrons_per_atom": 9.7, "centre_eV": -2.45, "lower_mark_eV": -4.1, "upper_mark_eV": -1.2}, "Fe 3d": {"electrons_per_atom": 6.4, "centre_eV": -3.76, "lower_mark_eV": -5.6, "upper_mark_eV": -1.1}, "Se 4p": {"electrons_per_atom": 4.8, "centre_eV": -3.76, "lower_mark_eV": -5.8, "upper_mark_eV": -0.7}}, "states_at_the_fermi_level_per_eV_per_atom": 0.3, "mean_states_per_eV_per_atom_in_ranges_from_the_fermi_level": {"−1.5 to 0 eV": 0.85, "−0.3 to 0 eV": 0.37, "0 to 0.3 eV": 0.22, "0 to 1.5 eV": 0.44}, "shares_at_the_fermi_level_percent": {"Se 4p": 56, "Cu 3d": 35, "Fe 3d": 4, "the rest": 4}, "states_at_the_fermi_level_per_eV_per_atom_of_its_element": {"Cu 3d": 0.23, "Fe 3d": 0.11, "Se 4p": 0.37}}, "structure": {"cell": {"a": 5.56, "c": 11.159}, "sites": [["Cu", "4c", 0, 0.5, 0], ["Cu", "4e", 0, 0, 0.2436], ["Fe", "2a", 0, 0, 0], ["Se", "8i", 0.2473, 0.2473, 0.3748]], "relaxed_in": "r²SCAN", "starting_structure": "a calculated one from the Alexandria database"}, "ground_state": {"method": "r²SCAN", "program": "our DFT code", "energy_above_hull_meV_per_atom": 12, "magnetic_order": "ferromagnetic"}, "notes_on_the_results": {"notes": ["Within 1.5 eV of the Fermi level the density of states, per eV and atom and averaged over about 0.1 eV, is highest (1.31) at −1.40 eV. It stays above half of that from −2.78 to −0.38 eV, which reaches beyond those 1.5 eV. Within 1.5 eV of the Fermi level it is lowest (0.081) at the upper end of that range.", "The remaining notes are on the crystal's structure and ground state.", "The Fe ions lie on a symmetry axis and, by a rough count from the net moment, may have their d level partly filled. Uniform strains that split it led to no clearly lower state, but no run started from a Jahn–Teller distortion that alternates from ion to ion. So r²SCAN could have missed a gap that needs such a distortion, or an order of the orbitals or charges."]}, "run_times": {"this_property": ["Our DFT code, r²SCAN single point with density of states (9 atoms, 7×7×7 k-mesh, 13×13×13 k-mesh for the density of states, spin-polarised): 85 s on 16 vCPUs (AMD EPYC)."]}}